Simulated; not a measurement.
{"formula": "ZrC", "space_group": "Fm-3m", "property": "sound speeds, the Debye temperature, and rough estimates of the thermal conductivity", "method": {"name": "Christoffel's equation for sound, starting from the crystal as relaxed in LAK", "program": "VASP 6.6.1", "run_in": "LAK", "by_quantity": ["Debye temperature, longitudinal speed of sound, transverse speed of sound: LAK, from the elastic constants"], "in_general": "The elastic constants, from strained cells in the ground state's own method, give the speeds and the Debye temperature. Cahill's model gives the conductivity of a glass, and Slack's formula a rough one for the crystal, with no scattering calculated and the anharmonicity guessed from Poisson's ratio. In our test on 51 measured crystals, with r²SCAN's elastic constants, Slack's was typically off by a factor of 2.6, either way. The ground state's own program gives the stresses. Our own scripts fit the elastic constants to them, and apply the published formulas."}, "values": {"longitudinal_sound_speed_of_a_polycrystal_in_km/s": 8.38, "shear_sound_speed_of_a_polycrystal_in_km/s": 5.15, "Debye_mean_of_the_sound_speeds_in_km/s": 5.68, "highest_sound_speed_in_any_direction_in_km/s": 8.47, "lowest_sound_speed_in_any_direction_in_km/s": 5.08, "acoustic_impedance_of_a_polycrystal_in_MRayl": 53.7, "Debye_temperature_from_the_elastic_constants_in_K": 713, "least_lattice_thermal_conductivity_at_300_K_by_Cahill's_model_in_W/(m_K)": 1.38, "lattice_thermal_conductivity_at_300_K_by_Slack's_formula_in_W/(m_K)": null}, "structure": {"cell": {"a": 4.746}, "sites": [["Zr", "4a", 0, 0, 0], ["C", "4b", 0.5, 0.5, 0.5]], "relaxed_in": "LAK", "starting_structure": "a measured one from the Crystallography Open Database"}, "notes_on_the_results": {"notes": ["Sound, from the elastic constants by VASP's LAK: in a polycrystal 8.38 km/s lengthwise and 5.15 in shear, from a bulk modulus of 224 GPa, a shear modulus of 170 GPa and a density of 6.41 g/cm³. Its acoustic impedance is 53.7 MRayl.", "The three waves' speeds in km/s are 8.47, 5.08 and 5.08 along a. Over all directions they range from 5.08 to 8.47.", "Debye temperature: 713 K, from a mean speed of 5.68 km/s, which is over the single crystal's directions and weights the slowest waves most.", "Cahill's model gives 1.38 W/(m K) at 300 K for the conductivity that its lattice would have as a glass, which is roughly the least that it could have.", "In LAK it is a metal, whose electrons carry and scatter heat, so Slack's estimate is left out."]}, "run_times": {"this_calculation": ["The learned potential PET-OMat, finite-difference Hessian to precondition DFT's relaxation, 2 runs (2 atoms): 1 s each on 4 vCPUs (AMD EPYC).", "VASP, LAK relaxation in a fixed cell for the elastic constants, 2 runs (2 atoms, 24×24×24 k-mesh, 1 step): 95 s to 2.9 min each on 16 vCPUs.", "Together these used 72 vCPU-minutes."]}}